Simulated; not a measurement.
{"formula": "ScIn", "space_group": "P4/mmm", "property": "relaxed structure and formation energy", "method": {"name": "r²SCAN", "program": "dft", "known_error": "On alloys and other crystals with few anions or none in our tests, it missed measured formation enthalpies by 0.05 eV per atom and volumes by 1.5% on average. Its competing phases and elements may have used one too. Put on one zero, their energies agreed within 0.13 meV per atom in nine of ten, but about one magnetic run in fifty ended in another state."}, "notes": ["A learned potential took the relaxation's first steps, and DFT finished it. No distortion of lower symmetry was looked for, except any that an order of spins or orbitals brings, so the crystal may be unstable against one.", "The hull is built from a list of measured and predicted phases of these elements, in the same method. Most of those were relaxed by a learned potential and then loosely by DFT, which in a few left the potential's cell as it was.", "In our tests the cohesive energies of 22 transition metals missed by 0.4 eV per atom on average, and a compound carries its elements' errors in proportion.", "The states at the Fermi level are averaged over about 0.1 eV.", "The formation energy is relative to hcp Sc (ferromagnetic in r²SCAN, unlike the real metal; the moments lower that metal by about 40 meV per Sc atom) and tetragonal In.", "The relaxed crystal is itself among the listed phases, one from the Materials Project.", "r²SCAN can give a metal moments that are too large, or that the real one lacks, and can choose the wrong order."], "structure": {"cell": {"a": 3.195, "c": 4.365}, "sites": [["Sc", "1a", 0, 0, 0], ["In", "1d", 0.5, 0.5, 0.5]], "relaxed_in": "r²SCAN", "before_relaxation": {"source": "a calculated one from the Materials Project", "space_group": "P4/mmm", "cell": {"a": 3.195, "c": 4.38}, "sites": [["Sc", "1a", 0, 0, 0], ["In", "1d", 0.5, 0.5, 0.5]]}}, "values": {"formation_energy_eV_per_atom": -0.556, "energy_above_hull_meV_per_atom": 0, "cohesive_energy_eV_per_atom": 3.77, "band_gap_eV": 0.0, "states_at_fermi_level_per_eV_per_atom": 0.54, "unenhanced_sommerfeld_coefficient_mJ_per_K2_per_mol_of_atoms": 1.27, "density_g_per_cm3": 5.96, "volume_Å3_per_atom": 22.27, "magnetic_order": "antiferromagnetic", "kind_of_order_is_decided_in_this_method": true, "net_moment_μB_per_formula_unit": 0.0, "dimensions_of_bonding": 3, "is_polar": false, "nearest_neighbours_Å": {"Sc–In": 3.14}, "neighbours": {"Sc": "8 In at 3.14 Å and 4 Sc at 3.19 Å [cuboctahedron]", "In": "8 Sc at 3.14 Å and 4 In at 3.19 Å [cuboctahedron]"}, "lowest_mixture_of_other_formulas": [{"formula": "Sc5In4", "space_group": "P6_3/mcm", "share_of_atoms": 0.643, "formation_energy_eV_per_atom": -0.499, "structure_is_by_analogy": true}, {"formula": "Sc2In3", "space_group": "P4/m", "share_of_atoms": 0.357, "formation_energy_eV_per_atom": -0.484, "structure_is_from": "Alexandria"}], "energy_above_that_mixture_meV_per_atom": -62}, "notes_on_the_results": {"notes": ["Learned potentials relaxed some other structures of this formula and put them higher, and DFT didn't calculate them, so one may still be lower. The nearest are in space groups Pm-3m and Cmcm, and are estimated to lie about 40 and 90 meV per atom higher."]}, "run_times": {"relaxation_and_ground_state": ["r²SCAN single point, 12 runs: from 3 s (2 atoms, 192 k-points, spin-polarised) to 15 s (4 atoms, 864 k-points, spin-polarised, light settings) on 4 vCPUs, summing to 94 s.", "r²SCAN single point (8 atoms, 512 k-points, spin-polarised, light settings): 7 s on 16 vCPUs (AMD EPYC).", "r²SCAN relaxation, 5 runs (spin-polarised): from 8 s (4 atoms, 384 k-points, 5 steps) to 73 s (4 atoms, 2,560 k-points, 5 steps) on 4 vCPUs, summing to 3.5 min.", "r²SCAN relaxation (2 atoms, 4,500 k-points, spin-polarised, 5 steps): 13 s on 16 vCPUs (Intel Xeon).", "r²SCAN single point with band energies (4 atoms, 2,560 k-points, bands at 234 k-points, spin-polarised): 19 s on 4 vCPUs (AMD EPYC).", "Together these used 27 vCPU-minutes."]}}